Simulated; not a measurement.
{"series": "Guests put into the same voids of amorphous Ru₅₀Ta₅₀, in which only the guest changes", "guest": "Ta", "host": "amorphous Ru₅₀Ta₅₀", "what": "One extra Ta atom, put in turn into each cell's roomiest void and the roomiest that lies 4.5 Å or more from that, and the lowest way that was found out of the place in which it comes to rest. That can be the site of a host atom, which it has pushed away. These are single hops, often uphill or with neighbours moving too, and not a path across the film.", "method": "Plane-wave PAW DFT in our DFT code, in neutral cells at the host's own lattice, with a Gaussian smearing of 0.1 eV and no vibrational terms. r²SCAN relaxed the atoms to about 0.025 eV/Å, and ran climbing-image elastic bands to 0.06, at the one k-point (¼, ¼, ¼) and without the program's default test that a top has only one unstable direction. Its energies are single points with a search for lower electronic states, on a shifted 2×2×2 mesh, with a smooth cutoff centred on 510 eV, and are extrapolated to no smearing. PBEsol and RPBE have the same structures, scaled to the host's volume in that functional, with no relaxation or search of their own, so a very low barrier can come out negative. They start from r²SCAN's state, or for a foreign guest from V to Ni afresh, with a moment on it.", "search": "The learned potential PET-MAD-S 1.6 let the guest fall, up to six times, to any lower state that it found within 2 Å or behind a barrier under 0.3 eV. It then pulled it in up to 16 directions until it rested in a well 2 Å or more away, and relaxed up to six of those paths. r²SCAN ran up to four of the lowest. From r²SCAN's start, another learned potential then made bands to up to 32 points around the guest, and r²SCAN ran up to three of the lowest. Where r²SCAN met a lower start, both searches proposed again from there, for up to six rounds in all. r²SCAN's lowest band from the last start that moves the guest 1.8 Å or more is given, with any that ends in a well preferred.", "definitions": "The solution energy is the cell's with the guest, less the host's and that of an atom of the guest's element. Where the host relaxed to a lower state once the guest was taken out, that state is the reference (host_settled_by_eV). The barrier is the path's top over its start, and the top over the element is the sum of those two. Any settling of the glass along the path counts in its top and end. An element's reference is its crystal, relaxed in each functional: body-centred cubic Ta. A rate is (kT/h) exp(−barrier/kT), with that prefactor assumed, for a guest that is already at the start. It ignores the hop back, and so is no rate of diffusion. Neighbours lie within 0.45 Å of the sum of the two covalent radii. Charges and volumes are Bader's, and are null where the program warned of unstable basins at or beside the guest, and for Be, whose charges proved erratic. Moments are Hirshfeld's, and in a host that is otherwise no magnet a small one on the cell alone may be an artefact. atoms_near lists those within 3.6 Å of the guest, by their x, y and z from it in Å. band is at the one k-point, and gives each image's distance of the guest from its start in Å, and its energy in eV. Of the other bands, an unfinished one was usually stopped as too high, so its top is no saddle, and one to no well ends under 0.05 eV below its top. band's_warnings are the program's own codes. estimated_change_at_a_relaxed_volume_eV comes from the pressures and the bulk modulus, and isn't included in any value.", "lab_check": "This missed its check. In 16 scored cases in glasses of metals alone, the main method's mean barrier was on average 48% from the measured activation energy of diffusion (Hahn et al., 1987; Dörner and Mehrer, 1991; Sharma et al., 1994; Faupel et al., 2003; Rigoni et al., 2024), and too low in all, where our mark was 20%. So these single hops' barriers and rates shouldn't be taken for those of long-range diffusion. Changes between guests in one glass were off by a mean of 0.18 eV, or 65% of their measured size, and 8 of the 8 over 0.3 eV had the right sign. Ag's mean barrier in CuZr was 32% over a doubtful measurement that we had set aside beforehand. No solution energy was checked.", "known_errors": "Sites differ, so in nitrides and carbides a case's mean solution energy has a standard error of about 0.24 eV (34% of its typical size), and its mean barrier one of 0.23 eV (18%). In other hosts those are 0.16 eV (26%) and 0.18 eV (16%). A missed path leaves a barrier too high, and a missed site leaves a solution energy too high and usually its barrier too low. A settling of the glass that no run exposed counts as binding, and leaves a solution energy too low. The later rounds of the search lowered the first round's top by over 0.1 eV in 161 of 791 voids. In 5% of hops the motion across the top is chiefly the host's, so the barrier of the guest's own step may differ. In 15 cases, a search twice as hard from another seed moved 90 solution energies by a mean of 0.24 eV (31% of their mean size): 22 down and 14 up by over 0.1 eV, and at worst by 2.0. It moved 88 barriers by a mean of 0.29 eV (22% of their mean size): 22 down and 24 up by over 0.1 eV, and at worst by 2.5. It moved those 15 cases' mean barriers by a mean of 0.16 eV (12% of their mean size). Going from the one k-point to the mesh moved 1309 barriers of voids and vacancies by a mean of 0.05 eV (5% of their mean size), and a 3×3×3 mesh then moved 16 voids' barriers by a mean of 0.02 eV (1% of their mean size). VASP's r²SCAN, on the same structures, differed from 23 barriers by a mean of 0.005 eV (0.5% of their mean size). The test of a top's order left 13 voids' barriers unchanged, 12 of them in metallic glasses. Three more, in trial cells of nitrides, gave no comparison, as the repeat found a lower start. No larger cell was tried.", "the_host": {"cells": "3 periodic cells with no surface, chosen from four or five for a low energy and no strong Bragg peak, though so small a cell can be partly ordered or demixed. Learned potentials quenched them from the melt (NEP89, under 1 GPa, at about 9 K/ps; PET-MAD-S 1.6 at about 60 and 70 K/ps). The learned PET-MAD-S 1.6 annealed each briefly and kept whichever of 550 or more local disturbances, swaps of unlike atoms among them, lowered it, and r²SCAN relaxed it to about zero stress. Such a glass can still settle further, and a deposited film can be more porous, less pure or crystalline.", "atoms_in_a_cell": {"Ru": 50, "Ta": 50}, "in_r²SCAN_without_spin": {"density_g_cm3": 14.5, "one_cell's_rough_bulk_modulus_GPa": 250, "states_at_the_Fermi_level_per_eV_and_atom": 0.72, "mean_Bader_charges_e": {"Ru": -1.0, "Ta": 1.0}}}, "over_the_voids": {"solution_energy_eV": {"count": 6, "mean": {"r²SCAN": 0.68, "PBEsol": 0.59, "RPBE": 0.59}, "r²SCAN's_range": [-0.16, 1.48], "r²SCAN's_standard_error": 0.23, "methods'_agreement_beyond_0.05_eV": {"on_each_member's_sign": {"agree": 6, "disagree": 0}, "on_each_pair's_order": {"agree": 14, "disagree": 0, "too_close_to_tell": 1}}}, "barrier_eV": {"count": 6, "mean": {"r²SCAN": 1.29, "PBEsol": 1.29, "RPBE": 1.2}, "r²SCAN's_range": [0.37, 2.32], "r²SCAN's_standard_error": 0.36, "methods'_agreement_beyond_0.05_eV": {"on_each_member's_sign": {"agree": 6, "disagree": 0}, "on_each_pair's_order": {"agree": 13, "disagree": 1, "too_close_to_tell": 1}}}, "top_over_the_element_eV": {"count": 6, "mean": {"r²SCAN": 1.97, "PBEsol": 1.88, "RPBE": 1.79}, "r²SCAN's_range": [1.22, 2.78], "r²SCAN's_standard_error": 0.21, "methods'_agreement_beyond_0.05_eV": {"on_each_member's_sign": {"agree": 6, "disagree": 0}, "on_each_pair's_order": {"agree": 14, "disagree": 0, "too_close_to_tell": 1}}}}, "voids": [{"cell": 1, "solution_energy_eV": {"r²SCAN": -0.16, "RPBE": -0.14}, "barrier_eV": {"r²SCAN": 2.32, "PBEsol": 2.23, "RPBE": 2.08}, "top_over_the_element_eV": {"r²SCAN": 2.16, "PBEsol": 1.99, "RPBE": 1.93}, "end_over_start_eV": {"r²SCAN": 1.29, "PBEsol": 1.23, "RPBE": 1.11}, "log10_of_the_hop's_rate_per_s": {"100 °C": {"r²SCAN": -18.5, "PBEsol": -17.2, "RPBE": -15.2, "spread": 3.3}, "400 °C": {"r²SCAN": -4.2, "PBEsol": -3.5, "RPBE": -2.4, "spread": 1.8}}, "in_r²SCAN": {"start's_distance_from_the_void_Å": 1.1, "at_the_start": {"neighbours": {"Ru": {"count": 7, "shortest_Å": 2.37, "mean_Å": 2.83}, "Ta": {"count": 7, "shortest_Å": 2.67, "mean_Å": 3.02}}, "charge_e": 0.82, "volume_Å³": 14.2, "moment_μB": 0.0}, "host_atoms_displaced_over_1_Å_at_the_start": {}, "rise_in_the_cell's_pressure_on_insertion_GPa": 2.47, "estimated_change_at_a_relaxed_volume_eV": {"solution_energy": -0.12, "barrier": -0.13}, "at_the_top": {"neighbours": {"Ru": {"count": 6, "shortest_Å": 2.57, "mean_Å": 2.91}, "Ta": {"count": 9, "shortest_Å": 2.77, "mean_Å": 3.27}}, "charge_e": 0.91, "volume_Å³": 15.9, "moment_μB": 0.0, "atoms_near": "Ru -1.10 -2.08 1.02; Ru 0.13 1.35 2.24; Ru 0.57 -1.05 -2.40; Ta 0.79 1.94 -1.81; Ta 1.02 -1.19 2.31; Ru -1.59 0.78 -2.17; Ta 0.91 -2.90 -0.45; Ta -2.35 2.05 -0.01; Ta -2.01 -0.21 2.56; Ru 2.96 -1.38 0.38; Ta 1.80 2.74 0.72; Ru 2.85 0.75 1.94"}, "moving_most_across_the_top": "Ru, 2.6 Å from the guest", "at_the_end": {"neighbours": {"Ru": {"count": 5, "shortest_Å": 2.68, "mean_Å": 2.82}, "Ta": {"count": 7, "shortest_Å": 2.85, "mean_Å": 2.96}}, "charge_e": 0.74, "volume_Å³": 15.8, "moment_μB": 0.0}, "jump_Å": 2.87, "neighbours_left_behind": 8, "other_atoms_that_moved_over_1_Å": ["Ru 2.6", "Ru 1.6"], "band": [[0.0, 0.0], [0.2, 0.24], [0.6], [0.9, 0.59], [1.1, 0.38], [1.4, 1.15], [1.8, 1.96], [2.0, 2.13], [2.4, 1.98], [2.6, 1.51], [2.9, 1.22]], "other_bands'_tops_eV": ["2.13", "2.26", "2.26", "2.50 (unfinished)", "2.52 (unfinished)"], "moved_with_spin": false, "rise_in_the_cell's_pressure_from_start_to_top_GPa": 1.06}}, {"cell": 1, "solution_energy_eV": {"PBEsol": 0.94, "RPBE": 0.9}, "barrier_eV": {"PBEsol": 0.58, "RPBE": 0.59}, "top_over_the_element_eV": {"PBEsol": 1.52, "RPBE": 1.49}, "end_over_start_eV": {"PBEsol": -0.21, "RPBE": -0.27}, "log10_of_the_hop's_rate_per_s": {"100 °C": {"r²SCAN": 4.3, "PBEsol": 5.1, "RPBE": 4.9, "spread": 0.8}, "400 °C": {"r²SCAN": 8.4, "PBEsol": 8.8, "RPBE": 8.7, "spread": 0.4}}, "in_r²SCAN": {"start's_distance_from_the_void_Å": 1.2, "at_the_start": {"neighbours": {"Ru": {"count": 8, "shortest_Å": 2.42, "mean_Å": 2.74}, "Ta": {"count": 4, "shortest_Å": 2.77, "mean_Å": 3.1}}, "charge_e": 0.98, "volume_Å³": 13.6, "moment_μB": 0.0, "atoms_near": "Ru -2.04 -0.78 1.03; Ru -0.79 1.27 -1.94; Ru 1.99 0.37 -1.49; Ru 0.66 -1.18 2.23; Ru 0.21 2.67 0.30; Ta 0.75 -2.65 -0.31; Ru -1.37 -1.58 -1.93; Ta 2.01 1.17 1.70; Ru -0.60 1.15 2.70; Ta -2.33 2.06 1.00; Ru 2.99 -1.50 0.68; Ta -3.17 0.56 -1.35"}, "host_atoms_displaced_over_1_Å_at_the_start": {"Ta": 1}, "rise_in_the_cell's_pressure_on_insertion_GPa": 3.67, "estimated_change_at_a_relaxed_volume_eV": {"solution_energy": -0.26, "barrier": 0.01}, "at_the_top": {"neighbours": {"Ru": {"count": 7, "shortest_Å": 2.41, "mean_Å": 2.78}, "Ta": {"count": 6, "shortest_Å": 2.64, "mean_Å": 3.37}}, "charge_e": 0.98, "volume_Å³": 14.8, "moment_μB": 0.0}, "moving_most_across_the_top": "the guest", "at_the_end": {"neighbours": {"Ru": {"count": 7, "shortest_Å": 2.43, "mean_Å": 2.8}, "Ta": {"count": 6, "shortest_Å": 2.76, "mean_Å": 3.08}}, "charge_e": 0.97, "volume_Å³": 14.3, "moment_μB": 0.0}, "jump_Å": 2.25, "neighbours_left_behind": 6, "other_atoms_that_moved_over_1_Å": ["Ru 1.7"], "band": [[0.0, 0.0], [0.2, 0.07], [0.5, 0.36], [1.0, 0.61], [1.5, 0.48], [2.0, -0.05], [2.2, -0.33]], "other_bands'_tops_eV": ["0.61", "0.61", "0.68", "2.39 (unfinished)", "2.43 (unfinished)"], "moved_with_spin": false, "rise_in_the_cell's_pressure_from_start_to_top_GPa": -0.09}}, {"cell": 2, "took_the_site_of_a_host_atom": "Ru", "solution_energy_eV": {"r²SCAN": 0.47, "PBEsol": 0.36, "RPBE": 0.39}, "barrier_eV": {"r²SCAN": 2.3, "PBEsol": 2.24, "RPBE": 2.16}, "top_over_the_element_eV": {"r²SCAN": 2.78, "PBEsol": 2.6, "RPBE": 2.54}, "end_over_start_eV": {"r²SCAN": 0.66, "PBEsol": 0.62, "RPBE": 0.62}, "log10_of_the_hop's_rate_per_s": {"100 °C": {"r²SCAN": -18.2, "PBEsol": -17.4, "RPBE": -16.2, "spread": 2.0}, "400 °C": {"r²SCAN": -4.1, "PBEsol": -3.6, "RPBE": -3.0, "spread": 1.1}}, "in_r²SCAN": {"start's_distance_from_the_void_Å": 1.6, "at_the_start": {"neighbours": {"Ru": {"count": 6, "shortest_Å": 2.58, "mean_Å": 2.82}, "Ta": {"count": 6, "shortest_Å": 2.68, "mean_Å": 2.83}}, "charge_e": 0.43, "volume_Å³": 15.4, "moment_μB": 0.0, "atoms_near": "Ru 2.18 1.22 -0.65; Ru -0.15 2.55 -0.59; Ta -1.62 -1.50 -1.52; Ta 1.24 -1.44 -1.93; Ru 1.19 1.57 1.89; Ta -1.35 1.63 1.74; Ta 0.37 -2.81 0.65; Ta -2.08 -1.41 1.49; Ru -0.19 -0.45 2.90; Ru -2.60 1.30 -0.64; Ta 2.76 -0.89 0.82; Ru -0.93 0.93 -2.75"}, "host_atoms_displaced_over_1_Å_at_the_start": {"Ru": 1}, "rise_in_the_cell's_pressure_on_insertion_GPa": 2.91, "estimated_change_at_a_relaxed_volume_eV": {"solution_energy": -0.18, "barrier": -0.06}, "at_the_top": {"neighbours": {"Ru": {"count": 8, "shortest_Å": 2.46, "mean_Å": 2.8}, "Ta": {"count": 8, "shortest_Å": 2.94, "mean_Å": 3.46}}, "charge_e": 1.16, "volume_Å³": 14.4, "moment_μB": 0.0, "atoms_near": "Ru 0.27 1.84 -1.60; Ru 1.84 0.43 1.70; Ru 0.59 -1.94 1.61; Ru -2.07 -1.14 1.31; Ru -2.22 0.60 -1.45; Ru 2.55 0.22 -1.14; Ta -1.03 -2.04 -1.86; Ru -0.20 2.86 1.21; Ta -2.73 1.10 1.44; Ta -0.51 -0.21 3.36; Ta 1.68 -1.93 -2.34; Ru -0.40 -0.01 -3.48; Ta 2.38 2.57 0.38"}, "moving_most_across_the_top": "the guest", "at_the_end": {"neighbours": {"Ru": {"count": 7, "shortest_Å": 2.41, "mean_Å": 2.61}, "Ta": {"count": 6, "shortest_Å": 3.0, "mean_Å": 3.29}}, "charge_e": 1.17, "volume_Å³": 13.2, "moment_μB": 0.0}, "jump_Å": 1.86, "neighbours_left_behind": 5, "other_atoms_that_moved_over_1_Å": ["Ru 2.2", "Ta 2.2", "Ru 1.4", "Ta 1.3", "Ta 1.1"], "band": [[0.0, 0.0], [0.1, 0.08], [0.1, 0.43], [0.3, 0.74], [0.5, 1.87], [0.6, 2.04], [0.8, 2.04], [1.3, 2.21], [1.7, 1.84], [1.9, 1.0], [1.9, 0.61]], "other_bands'_tops_eV": ["2.54 (unfinished)", "2.91 (unfinished)", "4.53 (unfinished)"], "moved_with_spin": false, "rise_in_the_cell's_pressure_from_start_to_top_GPa": 0.48}}, {"cell": 2, "solution_energy_eV": {"r²SCAN": 1.48, "PBEsol": 1.44, "RPBE": 1.37}, "barrier_eV": {"r²SCAN": 0.37, "PBEsol": 0.45, "RPBE": 0.38}, "top_over_the_element_eV": {"r²SCAN": 1.85, "PBEsol": 1.88}, "end_over_start_eV": {"r²SCAN": -0.45, "PBEsol": -0.35, "RPBE": -0.4}, "log10_of_the_hop's_rate_per_s": {"100 °C": {"r²SCAN": 7.9, "PBEsol": 6.9, "RPBE": 7.8, "spread": 1.0}, "400 °C": {"r²SCAN": 10.4, "PBEsol": 9.8, "RPBE": 10.3, "spread": 0.6}}, "in_r²SCAN": {"start's_distance_from_the_void_Å": 1.1, "at_the_start": {"neighbours": {"Ru": {"count": 6, "shortest_Å": 2.53, "mean_Å": 2.83}, "Ta": {"count": 7, "shortest_Å": 2.72, "mean_Å": 2.99}}, "charge_e": 0.78, "volume_Å³": 14.8, "moment_μB": 0.0, "atoms_near": "Ru 1.95 -0.23 1.60; Ru -0.08 -2.38 -1.02; Ru -0.06 2.15 -1.57; Ta -2.34 0.29 -1.35; Ta -0.72 -1.88 1.92; Ta 1.05 2.41 1.04; Ru -1.92 2.14 0.61; Ru 2.49 -1.16 -1.25; Ta 2.37 1.29 -1.47; Ta 0.21 -0.58 -3.02; Ta -1.35 0.64 2.73; Ru -2.64 -1.91 0.09; Ta 1.95 -2.66 0.59"}, "host_atoms_displaced_over_1_Å_at_the_start": {"Ru": 1, "Ta": 1}, "rise_in_the_cell's_pressure_on_insertion_GPa": 3.13, "estimated_change_at_a_relaxed_volume_eV": {"solution_energy": -0.21, "barrier": -0.04}, "at_the_top": {"neighbours": {"Ru": {"count": 6, "shortest_Å": 2.45, "mean_Å": 2.81}, "Ta": {"count": 7, "shortest_Å": 2.77, "mean_Å": 3.07}}, "charge_e": 0.86, "volume_Å³": 14.5, "moment_μB": 0.0, "atoms_near": "Ru 1.66 -1.63 -0.76; Ru 0.21 0.23 2.52; Ru -1.26 -2.30 -0.44; Ru -1.20 2.09 -1.13; Ta 1.32 1.82 -1.62; Ta -1.99 -0.95 1.73; Ta -1.05 -0.72 -2.64; Ta -0.33 2.54 1.46; Ru 2.36 1.63 0.73; Ta 0.58 -2.61 1.43; Ta -3.31 0.10 -0.62; Ru 1.49 -0.19 -3.27"}, "moving_most_across_the_top": "Ru, 2.5 Å from the guest", "at_the_end": {"neighbours": {"Ru": {"count": 8, "shortest_Å": 2.44, "mean_Å": 2.93}, "Ta": {"count": 6, "shortest_Å": 2.79, "mean_Å": 3.03}}, "charge_e": 1.02, "volume_Å³": 14.5, "moment_μB": 0.0}, "jump_Å": 1.98, "neighbours_left_behind": 4, "other_atoms_that_moved_over_1_Å": ["Ta 1.7", "Ru 1.2", "Ta 1.1", "Ru 1.1"], "band": [[0.0, 0.0], [0.1, 0.1], [0.1, 0.11], [0.2, 0.31], [0.5, 0.28], [0.8, 0.14], [1.0, 0.22], [1.2, 0.3], [1.4, 0.46], [1.8, -0.23], [2.0, -0.46]], "other_bands'_tops_eV": ["0.81 (unfinished)", "1.28 (unfinished)", "2.14 (unfinished)", "2.26 (unfinished)", "2.39 (unfinished)"], "moved_with_spin": false, "rise_in_the_cell's_pressure_from_start_to_top_GPa": 0.32}}, {"cell": 3, "solution_energy_eV": {"r²SCAN": 0.53, "PBEsol": 0.49, "RPBE": 0.48}, "barrier_eV": {"r²SCAN": 1.56, "PBEsol": 1.54, "RPBE": 1.43}, "top_over_the_element_eV": {"r²SCAN": 2.09, "PBEsol": 2.03, "RPBE": 1.91}, "end_over_start_eV": {"r²SCAN": 1.36, "PBEsol": 1.33, "RPBE": 1.24}, "log10_of_the_hop's_rate_per_s": {"100 °C": {"r²SCAN": -8.2, "PBEsol": -7.9, "RPBE": -6.4, "spread": 1.8}, "400 °C": {"r²SCAN": 1.5, "PBEsol": 1.6, "RPBE": 2.4, "spread": 0.9}}, "in_r²SCAN": {"start's_distance_from_the_void_Å": 3.3, "at_the_start": {"neighbours": {"Ru": {"count": 6, "shortest_Å": 2.52, "mean_Å": 3.06}, "Ta": {"count": 8, "shortest_Å": 2.7, "mean_Å": 3.01}}, "charge_e": 0.47, "volume_Å³": 16.1, "moment_μB": 0.0, "atoms_near": "Ru -1.48 1.59 1.27; Ru -0.10 0.48 -2.50; Ta 0.42 -0.56 2.61; Ta 0.98 2.60 -0.32; Ta -2.62 0.38 -1.04; Ta 1.78 -1.31 -1.85; Ta 2.75 0.13 0.87; Ta -1.37 -2.38 0.97; Ru 1.36 1.91 2.24; Ta -1.46 -2.11 -1.99; Ru 1.84 -2.56 0.95; Ru -1.30 2.76 -1.40; Ru 2.73 1.16 -1.61"}, "host_atoms_displaced_over_1_Å_at_the_start": {"Ta": 1}, "rise_in_the_cell's_pressure_on_insertion_GPa": 2.55, "estimated_change_at_a_relaxed_volume_eV": {"solution_energy": -0.13, "barrier": -0.1}, "at_the_top": {"neighbours": {"Ru": {"count": 3, "shortest_Å": 2.6, "mean_Å": 2.7}, "Ta": {"count": 9, "shortest_Å": 2.47, "mean_Å": 3.03}}, "charge_e": 0.29, "volume_Å³": 16.2, "moment_μB": 0.0, "atoms_near": "Ta 1.32 -2.07 0.26; Ta -0.39 1.66 -1.89; Ru -1.97 1.54 0.71; Ta -0.33 0.70 2.61; Ru -1.38 -2.12 -1.02; Ru 0.68 2.58 0.76; Ta 2.49 0.34 1.37; Ta 0.60 -1.20 -2.58; Ta -2.93 -0.19 -0.96; Ta -2.24 -1.43 1.71"}, "moving_most_across_the_top": "the guest", "at_the_end": {"neighbours": {"Ru": {"count": 4, "shortest_Å": 2.53, "mean_Å": 2.9}, "Ta": {"count": 8, "shortest_Å": 2.53, "mean_Å": 2.86}}, "charge_e": 0.23, "volume_Å³": 16.0, "moment_μB": 0.0}, "jump_Å": 2.88, "neighbours_left_behind": 8, "other_atoms_that_moved_over_1_Å": ["Ta 1.1"], "band": [[0.0, 0.0], [0.0, 0.18], [0.1, 0.46], [0.6, 0.98], [1.2, 0.99], [1.4, 0.84], [1.4, 0.73], [1.4, 0.91], [1.9, 1.37], [2.4, 1.46], [2.9, 1.24]], "other_bands'_tops_eV": ["1.46", "1.62", "1.76 (unfinished)", "2.45 (unfinished)"], "proposed_paths_that_gave_no_band": 1, "moved_with_spin": false, "rise_in_the_cell's_pressure_from_start_to_top_GPa": 0.85}}, {"cell": 3, "took_the_site_of_a_host_atom": "Ru", "solution_energy_eV": {"PBEsol": 0.52, "RPBE": 0.57}, "barrier_eV": {"r²SCAN": 0.54, "PBEsol": 0.71, "RPBE": 0.56}, "top_over_the_element_eV": {"r²SCAN": 1.22, "PBEsol": 1.23}, "end_over_start_eV": {"r²SCAN": 0.49, "PBEsol": 0.7, "RPBE": 0.54}, "log10_of_the_hop's_rate_per_s": {"100 °C": {"r²SCAN": 5.5, "PBEsol": 3.3, "RPBE": 5.4, "spread": 2.2}, "400 °C": {"r²SCAN": 9.1, "PBEsol": 7.8, "RPBE": 9.0, "spread": 1.3}}, "in_r²SCAN": {"start's_distance_from_the_void_Å": 1.6, "at_the_start": {"neighbours": {"Ru": {"count": 7, "shortest_Å": 2.56, "mean_Å": 2.86}, "Ta": {"count": 5, "shortest_Å": 2.63, "mean_Å": 2.88}}, "charge_e": 0.8, "volume_Å³": 14.6, "moment_μB": 0.0, "atoms_near": "Ru 2.47 0.65 0.11; Ru -2.51 0.04 0.55; Ta -0.71 -2.26 1.14; Ru 0.80 2.13 -1.34; Ru -0.73 -1.80 -1.80; Ta 0.21 2.26 1.62; Ta 1.81 -0.59 -2.13; Ru 1.80 -1.22 2.09; Ta -1.69 2.48 -0.61; Ta -0.95 0.72 -2.85; Ru -1.13 0.40 3.03; Ru 1.20 -3.04 -0.46"}, "host_atoms_displaced_over_1_Å_at_the_start": {"Ru": 1, "Ta": 1}, "rise_in_the_cell's_pressure_on_insertion_GPa": 2.54, "estimated_change_at_a_relaxed_volume_eV": {"solution_energy": -0.13, "barrier": -0.06}, "at_the_top": {"neighbours": {"Ru": {"count": 6, "shortest_Å": 2.36, "mean_Å": 2.71}, "Ta": {"count": 6, "shortest_Å": 2.74, "mean_Å": 2.98}}, "charge_e": 0.81, "volume_Å³": 14.0, "moment_μB": 0.0, "atoms_near": "Ru -0.77 1.46 1.69; Ru 2.05 -1.31 0.33; Ru -0.93 0.25 -2.30; Ta -0.29 -2.25 -1.53; Ru 2.03 0.56 -1.77; Ta 0.05 2.68 -0.76; Ru -0.38 -2.53 1.10; Ta 0.76 -0.38 2.69; Ta -2.86 -0.62 -0.50; Ta 2.65 1.79 0.58; Ta -2.00 -1.01 2.46; Ru -2.62 2.14 -0.30"}, "moving_most_across_the_top": "Ru, 2.4 Å from the guest", "at_the_end": {"neighbours": {"Ru": {"count": 6, "shortest_Å": 2.37, "mean_Å": 2.69}, "Ta": {"count": 6, "shortest_Å": 2.69, "mean_Å": 2.96}}, "charge_e": 0.85, "volume_Å³": 13.8, "moment_μB": 0.0}, "jump_Å": 2.11, "neighbours_left_behind": 6, "other_atoms_that_moved_over_1_Å": ["Ru 1.8", "Ru 1.6", "Ta 1.2"], "band": [[0.0, 0.0], [0.2, 0.04], [0.3, 0.24], [0.8, 0.56], [1.3, 0.55], [1.5, 0.51], [1.7, 0.63], [2.0, 0.61], [2.1], [2.1, 0.54]], "other_bands'_tops_eV": ["0.71", "0.63 (to no well)", "0.63 (to no well)", "1.21 (unfinished)"], "moved_with_spin": false, "rise_in_the_cell's_pressure_from_start_to_top_GPa": 0.51}}], "run_times": ["a search for paths on the learned potential PET-MAD-S 1.6 (101 atoms): 4,178 s on 16 vCPUs (AMD EPYC).", "r²SCAN relaxations and elastic bands in our DFT code, for a guest in a void, 12 runs (101 atoms): 1,364 to 8,754 s each on 16 vCPUs (AMD EPYC, AMD EPYC 9755, Intel Xeon, Intel Xeon 6975P-C).", "searches for saddles and their ends with a learned potential, and not DFT, 7 runs (101 atoms): 39 to 179 s each on one shared H100.", "searches for lower electronic states, and single points in r²SCAN, PBEsol and RPBE, in our DFT code, 5 runs (101 atoms): 143 to 173 s each on one H100.", "r²SCAN relaxations and elastic bands in our DFT code, for a guest in a void, 2 runs (101 atoms): 79 to 105 s each on one H100.", "a search for paths on the learned potential PET-MAD-S 1.6 (101 atoms): 2,757 s on 4 vCPUs (AMD EPYC).", "searches for lower electronic states, and single points in r²SCAN, PBEsol and RPBE, in our DFT code (101 atoms): 11,225 s on 16 vCPUs (Intel Xeon).", "r²SCAN relaxation of an element's crystal in our DFT code (1 atoms): 11 s on 8 vCPUs (AMD EPYC).", "PBEsol relaxation of an element's crystal in our DFT code (1 atoms): 8 s on 8 vCPUs (AMD EPYC).", "RPBE relaxation of an element's crystal in our DFT code (1 atoms): 9 s on 8 vCPUs (AMD EPYC).", "searches for lower electronic states, and single points in r²SCAN, PBEsol and RPBE, in our DFT code, 3 runs (100 atoms): 46 to 56 s each on one H200."]}